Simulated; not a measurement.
{"formula": "Tb2Cu(SO4)2(TeO3)2", "space_group": "P-1", "property": "electric field gradients and quadrupole couplings", "method": {"name": "r²SCAN+U (U = 3 eV on Cu)", "program": "our DFT code", "known_error": "In our tests on 74 crystals, none a known magnet or with a U, 83 quadrupole couplings lay typically 10% from the measured ones, but small ones can be far off, and in four salts with nearly degenerate d orbitals Fe's Mössbauer splittings were mostly 1.6 to 3 times too large."}, "notes": ["The gradients are for atoms at rest. Vzz is the tensor's principal value of largest size. A coupling is the size of eQVzz/h, for the isotope's tabulated quadrupole moment Q (Stone, IAEA, INDC(NDS)-0833, 2021). A site's number counts its element's sites in the structure's order.", "Spin–orbit coupling is left out, which can move the gradients at and beside Te. In our tests it moved some heavy elements' by next to nothing, and Bi's in Bi₂Se₃ by over half.", "The gradients are those of the magnetic state, whose order, uneven filling of the orbitals or slight distortion can give a site a gradient or an asymmetry that the structure's symmetry forbids. Where it makes a site's atoms differ, the largest is given. An NQR line leaves out the hyperfine field of that order, which would split it.", "Any hyperfine field from the 4f moments of Tb is left out.", "The remaining notes are on the crystal's structure and ground state.", "Tb is calculated as trivalent, with its 4f electrons held in the core, so their moment and levels are left out. Its PAW file is pslibrary's, regenerated with an added f projector that was set by agreement with VASP.", "Tb's filled 4f level can really lie above the anions' bands, and narrow the gap greatly.", "VASP's runs for spin–orbit coupling didn't start from the ground state's filling of the orbitals, and with a U they may have ended in others.", "In our tests on ten oxides and oxychlorides of divalent Cu, the gap in r²SCAN with a U missed measured ones by 0.4 eV on average, and was from 1.0 too narrow to 0.4 too wide.", "The ground state's values with spin–orbit coupling are our DFT code's without it, plus the changes that VASP finds in r²SCAN+U, since our DFT code can't add it with our PAW files that hold 4f electrons in the core.", "r²SCAN+U can choose the wrong magnetic order, or give one to a crystal that really has none."], "caution": "Some of these results are doubtful; see the notes after them.", "values": {"sites": {"Tb": {"Vzz_1e21_V_per_m2": null}, "Cu": {"Vzz_1e21_V_per_m2": -18.5, "asymmetry": 0.39, "Vzz_axis": "at 88° to its shortest bond (to O)", "isotope": "63Cu", "quadrupole_coupling_size_MHz": 98.4, "highest_NQR_line_MHz": 50.4}, "Te": {"Vzz_1e21_V_per_m2": -49.3, "asymmetry": 0.19}, "S": {"Vzz_1e21_V_per_m2": -1.83, "asymmetry": 0.95, "isotope": "33S", "quadrupole_coupling_size_MHz": 3.06, "highest_NQR_line_MHz": 1.75}, "O1": {"Vzz_1e21_V_per_m2": 13.0, "asymmetry": 0.09, "isotope": "17O", "quadrupole_coupling_size_MHz": 8.04, "highest_NQR_line_MHz": 2.41}, "O2": {"Vzz_1e21_V_per_m2": 12.6, "asymmetry": 0.22, "isotope": "17O", "quadrupole_coupling_size_MHz": 7.82, "highest_NQR_line_MHz": 2.32}, "O3": {"Vzz_1e21_V_per_m2": 13.1, "asymmetry": 0.18, "isotope": "17O", "quadrupole_coupling_size_MHz": 8.09, "highest_NQR_line_MHz": 2.41}, "O4": {"Vzz_1e21_V_per_m2": 9.52, "asymmetry": 0.44, "isotope": "17O", "quadrupole_coupling_size_MHz": 5.89, "highest_NQR_line_MHz": 1.71}, "O5": {"Vzz_1e21_V_per_m2": 10.2, "asymmetry": 0.07, "isotope": "17O", "quadrupole_coupling_size_MHz": 6.34, "highest_NQR_line_MHz": 1.9}, "O6": {"Vzz_1e21_V_per_m2": 9.57, "asymmetry": 0.79, "isotope": "17O", "quadrupole_coupling_size_MHz": 5.92, "highest_NQR_line_MHz": 1.62}, "O7": {"Vzz_1e21_V_per_m2": 13.5, "asymmetry": 0.09, "isotope": "17O", "quadrupole_coupling_size_MHz": 8.38, "highest_NQR_line_MHz": 2.51}}}, "structure": {"cell": {"a": 5.177, "b": 7.854, "c": 8.139, "alpha": 62.49, "beta": 74.06, "gamma": 85.32}, "sites": [["Tb", "2i", 0.0674, 0.2501, 0.5203], ["Cu", "1a", 0, 0, 0], ["Te", "2i", 0.4914, 0.7283, 0.153], ["S", "2i", 0.2551, 0.7464, 0.7513], ["O", "2i", 0.1392, 0.7461, 0.9364], ["O", "2i", 0.1456, 0.584, 0.7411], ["O", "2i", 0.177, 0.9206, 0.5934], ["O", "2i", 0.2521, 0.9275, 0.1568], ["O", "2i", 0.2548, 0.5599, 0.3883], ["O", "2i", 0.2723, 0.1869, 0.7565], ["O", "2i", 0.45, 0.2603, 0.2853]], "relaxed_in": "r²SCAN+U (U = 3 eV on Cu)", "starting_structure": "a measured one from the Crystallography Open Database"}, "ground_state": {"method": "r²SCAN+U", "program": "our DFT code", "energy_above_hull_meV_per_atom": 0, "magnetic_order_without_4f_moments": "antiferromagnetic"}, "notes_on_the_results": {"notes": ["In 10²¹ V/m², Vzz comes out as +6.25 (asymmetry 0.86) at Tb. That isn't given as a value, since the 4f electrons are frozen as a round shell, which leaves out their own gradient.", "By Löwdin's projections, Cu's d orbitals hold 9.26 electrons, and dxy + dx²−y² − (dxz + dyz)/2 − dz² is −0.66, with z along the axis of Vzz. These counts move charge from anions to cations, so they compare only between sites with like neighbours, and to about 0.03 electron. A positive imbalance makes Vzz more positive, but uneven p orbitals, which aren't counted, often outweigh it.", "Where the asymmetry is near 1, Vzz's sign and axis say little.", "The remaining notes are on the crystal's structure and ground state.", "The electrons with a U may settle in several states, and this is the lowest that a search found in this cell."]}, "run_times": {"this_property": ["Our DFT code, r²SCAN+U single point with electric field gradients (42 atoms, 80 k-points, spin-polarised): 64 s on 16 vCPUs (AMD EPYC).", "Our DFT code, r²SCAN+U single point (42 atoms, 80 k-points, spin-polarised): 1.8 min on 16 vCPUs (AMD EPYC).", "Together these used 45 vCPU-minutes."]}}